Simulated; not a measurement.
{"material": "amorphous SiO₂/largely crystalline HfO₂ with an oxide layer of 75% Tc and 25% Na", "family": "dipole layers between amorphous silica and largely crystalline hafnia", "design": {"dopant": "Na", "codopant": "Tc", "share": 75}, "added_cations_1e14_per_cm2": {"Na": 1.81, "Tc": 5.44}, "method": "Learned potentials made this structure. NEP89 quenched the two films, and PET-MAD relaxed them, and then, with every mass set to 25 u, melted the middle of the stack at 5000 K, held it at 3200 K for 4.5 ps, cooled it to 1400 K in 9 ps and then to 100 K, and relaxed it. r²SCAN at 500 eV (PAW, Γ point, dipole correction) then relaxed it for up to 12 steps, towards 0.12 eV/Å. Atoms tagged 0 stayed where the potentials put them, and those tagged 2 moved as one body. The undoped stacks' and crystalline oxides' values were calculated beforehand in the DFT code, with the same PAW files. A threshold shift is the vacuum step of a blank, which is the same stack with a layer of HfO₂, less this stack's. In trials with Tc alone, no chain of bonds joined the silica to the hafnia in 8 of 11 cells. The shift of such a cell is that of two separate faces with the oxide between them, and not of a bonded gate stack.", "check_against_measurements": "This method missed its check: for six elements, differences between mean shifts were 0.32 V off, where 0.25 was allowed and predicting no change gives 0.44. That supports a large change's direction, and not its size. The other quantities are unchecked. No measured shift was compared for Na. No measured shift was compared for Tc.", "limits": "There is no silicon channel, gate metal or fixed charge, and the layer was put at the interface by hand. The potentials have no explicit long-range electrostatics. PET-MAD's energies favour large dipoles more than r²SCAN's do, so it probably exaggerates differences between layers. The slab's free faces can set its gap. The melt's height is fixed by an assumed volume for each oxide, which the added thickness mostly repeats.", "note": "This is one small glass. Its step scatters from glass to glass by 0.6 to 1.2 V, depending on the layer, so only the mean of many is a prediction. A state's shares are as the DFT code divides it among the atoms, and another division would give other shares.", "zero_of_the_shifts": "The blank only adds HfO₂ to HfO₂, which should shift nothing, yet its vacuum step lies 0.26 ± 0.05 V from that of the stack with no layer, for an unknown cause. So the zero of these shifts is unsure by about that much, and those from the blank were mostly more negative than the measured ones.", "left_out_of_the_mean_because": "the gap was under 0.2 eV", "r2SCAN": {"vacuum_step_hafnia_less_silica_eV": -1.744, "slab_gap_eV": 0.093, "highest_filled_state_shares": {"O": 0.93, "Si": 0.06, "Hf": 0.0, "Tc": 0.0, "Na": 0.01}, "lowest_empty_state_shares": {"O": 0.45, "Si": 0.01, "Hf": 0.01, "Tc": 0.52, "Na": 0.0}, "threshold_shift_V": 0.361, "largest_force_left_eV_per_angstrom": 0.119, "dopants": {"Na": {"effective_coordination_number": 4.58, "oxygen_bond_angstrom": 2.355, "share_of_its_oxygens_on_Si": 0.22, "share_of_its_oxygens_on_Hf": 0.33}, "Tc": {"effective_coordination_number": 3.93, "oxygen_bond_angstrom": 1.722, "share_of_its_oxygens_on_Si": 0.16, "share_of_its_oxygens_on_Hf": 0.28}}, "Si_O_Si_bridges": 45, "oxygens_on_one_Si": 6, "O_O_bonds": 0}, "structure_from_the_learned_potentials": {"cell_angstrom": [10.5, 10.5, 31.0], "elements": "O O O O O O O O Si O Si O O O Si O Si O O Si O Si O O Si Si Si O O O Si O O O Si O Si O O O Si O O O O O O O O Si Si Si Si O Si O O O O Si O O Si O Si O Si O O O Si Si Hf O O Hf Hf O O O O Hf O O O O O Hf O Hf O O O O Hf O O Hf O Hf O Hf O O O O O O Hf O O O O Hf Hf Hf O Hf O O Hf O O O Hf O Hf O O O Hf Hf O O Hf O Hf O O O Hf O Hf O O O O O O O O Tc O O O O O O O O O O Na Tc Na O Tc O O Tc O O Tc Tc", "tags": "001010101101101100101000000111100101010101101000101000101111001110101011212122221212212111121121211212122211222212112122112122122122112111121211111111111111111111111111111111", "positions_angstrom": [[5.346, 7.885, 5.38], [6.791, 5.822, 5.781], [7.732, 10.278, 10.427], [0.037, 2.566, 6.596], [6.472, 6.257, 11.951], [3.437, 4.273, 8.015], [8.183, 8.076, 11.661], [1.665, 0.792, 5.628], [4.652, 10.057, 12.348], [6.693, 1.925, 9.766], [1.586, 2.216, 6.39], [7.505, 4.856, 10.025], [1.774, 10.423, 9.507], [2.336, 8.826, 7.126], [7.957, 0.951, 9.327], [1.75, 3.814, 9.653], [7.77, 0.373, 6.228], [4.191, 5.452, 5.756], [8.971, 5.266, 12.309], [1.474, 7.513, 7.603], [6.775, 3.761, 12.492], [8.383, 5.905, 6.05], [7.542, 0.557, 7.824], [5.347, 9.317, 7.576], [9.937, 8.491, 5.84], [5.214, 8.133, 8.691], [2.143, 9.734, 5.765], [0.975, 5.462, 11.525], [5.672, 8.808, 12.204], [3.735, 8.368, 9.396], [0.348, 0.387, 10.189], [5.153, 6.782, 7.776], [8.458, 3.424, 7.915], [2.459, 2.157, 13.233], [2.932, 2.97, 8.83], [4.273, 10.113, 13.939], [5.375, 6.476, 6.178], [7.551, 8.341, 17.735], [8.534, 5.994, 7.675], [4.501, 0.246, 9.515], [9.028, 3.075, 6.417], [4.179, 1.986, 15.527], [9.99, 4.93, 9.433], [8.937, 9.77, 5.929], [3.252, 9.756, 11.581], [9.098, 7.178, 5.303], [3.725, 9.862, 5.324], [1.899, 6.135, 6.823], [9.621, 1.194, 9.395], [8.52, 4.809, 8.785], [6.622, 7.754, 11.402], [2.922, 4.879, 6.584], [5.168, 9.394, 5.948], [10.449, 7.977, 7.294], [8.792, 9.531, 11.395], [0.84, 8.941, 5.061], [6.324, 7.932, 9.815], [0.736, 1.303, 11.465], [10.19, 9.462, 10.576], [0.831, 1.899, 12.952], [6.382, 10.398, 5.515], [2.355, 1.893, 7.776], [3.233, 9.816, 9.946], [4.09, 2.627, 9.907], [0.006, 5.008, 12.779], [8.192, 1.866, 5.72], [5.209, 1.509, 10.283], [2.261, 3.598, 5.792], [1.43, 6.726, 9.126], [8.988, 4.465, 5.565], [0.987, 5.279, 9.888], [7.469, 4.898, 11.69], [3.888, 2.448, 25.514], [4.286, 7.706, 18.892], [2.599, 4.201, 25.884], [2.829, 6.462, 18.533], [1.222, 4.2, 24.414], [0.1, 9.45, 24.118], [7.88, 5.943, 23.924], [7.874, 9.445, 23.923], [6.619, 0.693, 22.213], [3.884, 9.448, 25.515], [8.933, 8.697, 14.748], [5.353, 5.949, 24.116], [5.039, 7.698, 25.935], [0.936, 8.667, 15.381], [2.626, 9.448, 23.932], [0.88, 6.708, 15.942], [6.432, 5.984, 20.46], [2.653, 2.57, 21.867], [6.147, 9.95, 16.086], [7.844, 7.697, 25.876], [6.682, 4.226, 22.343], [9.393, 9.337, 19.592], [1.222, 7.701, 24.416], [1.39, 7.656, 22.228], [2.594, 0.698, 25.886], [5.407, 7.853, 20.558], [1.602, 9.217, 20.132], [3.89, 5.948, 25.512], [1.918, 0.704, 22.271], [6.473, 4.2, 24.409], [6.863, 9.351, 20.252], [10.285, 7.701, 25.939], [5.04, 4.199, 25.937], [2.596, 7.701, 25.887], [3.684, 3.37, 18.003], [4.314, 0.724, 18.659], [9.133, 9.448, 25.507], [2.63, 5.952, 23.931], [0.102, 2.451, 24.118], [5.349, 9.451, 24.119], [6.823, 2.616, 20.306], [9.135, 2.45, 25.508], [5.793, 0.745, 20.308], [2.682, 9.334, 21.783], [5.036, 0.7, 25.939], [0.32, 7.732, 20.246], [7.843, 0.701, 25.872], [10.283, 0.699, 25.936], [2.695, 5.796, 21.788], [9.122, 0.769, 21.674], [7.846, 4.202, 25.885], [9.247, 7.724, 21.657], [6.466, 0.7, 24.407], [7.877, 2.457, 23.924], [8.171, 9.508, 21.831], [0.105, 5.951, 24.123], [10.287, 4.198, 25.938], [4.455, 9.828, 20.988], [1.22, 0.7, 24.414], [9.134, 5.947, 25.51], [1.52, 6.123, 20.14], [4.003, 4.22, 22.241], [6.469, 7.7, 24.406], [6.736, 7.772, 22.311], [5.372, 4.14, 20.777], [0.986, 7.449, 18.072], [3.902, 7.472, 21.801], [2.628, 2.446, 23.932], [8.026, 5.971, 21.768], [5.35, 2.451, 24.118], [8.172, 2.538, 21.831], [1.458, 4.144, 22.265], [0.158, 3.36, 13.071], [1.995, 1.306, 17.389], [1.821, 3.401, 15.705], [9.063, 10.321, 12.774], [9.614, 3.678, 18.571], [5.108, 7.604, 15.113], [0.448, 5.799, 14.16], [8.269, 9.766, 18.279], [0.488, 0.731, 14.092], [9.105, 6.258, 19.564], [3.819, 5.242, 19.951], [9.085, 4.279, 21.581], [5.231, 0.987, 11.843], [9.671, 5.802, 16.745], [9.338, 10.265, 17.062], [7.166, 0.61, 18.542], [7.274, 4.883, 17.913], [3.899, 4.441, 14.283], [5.949, 5.24, 14.009], [10.279, 9.429, 14.055], [1.29, 9.651, 17.564], [0.389, 8.451, 12.854], [4.774, 9.223, 15.458], [4.348, 2.242, 20.71], [1.908, 2.259, 19.893], [3.034, 1.918, 18.57], [3.518, 9.314, 16.58], [2.572, 6.019, 16.599], [8.91, 5.15, 18.194], [3.114, 3.008, 14.713]]}, "structure_after_r2SCAN": {"cell_angstrom": [10.5, 10.5, 31.0], "elements": "O O O O O O O O Si O Si O O O Si O Si O O Si O Si O O Si Si Si O O O Si O O O Si O Si O O O Si O O O O O O O O Si Si Si Si O Si O O O O Si O O Si O Si O Si O O O Si Si Hf O O Hf Hf O O O O Hf O O O O O Hf O Hf O O O O Hf O O Hf O Hf O Hf O O O O O O Hf O O O O Hf Hf Hf O Hf O O Hf O O O Hf O Hf O O O Hf Hf O O Hf O Hf O O O Hf O Hf O O O O O O O O Tc O O O O O O O O O O Na Tc Na O Tc O O Tc O O Tc Tc", "tags": "001010101101101100101000000111100101010101101000101000101111001110101011212122221212212111121121211212122211222212112122112122122122112111121211111111111111111111111111111111", "positions_angstrom": [[5.346, 7.885, 5.38], [6.791, 5.822, 5.781], [7.707, 10.289, 10.39], [0.037, 2.566, 6.596], [6.462, 6.269, 11.944], [3.437, 4.273, 8.015], [8.174, 8.097, 11.646], [1.665, 0.792, 5.628], [4.658, 10.078, 12.318], [6.694, 1.954, 9.752], [1.586, 2.216, 6.39], [7.484, 4.871, 10.001], [1.776, 10.419, 9.484], [2.336, 8.826, 7.126], [7.949, 0.975, 9.311], [1.744, 3.809, 9.641], [7.77, 0.373, 6.228], [4.191, 5.452, 5.756], [8.939, 5.25, 12.254], [1.474, 7.513, 7.603], [6.712, 3.754, 12.433], [8.383, 5.905, 6.05], [7.542, 0.557, 7.824], [5.347, 9.317, 7.576], [9.937, 8.491, 5.84], [5.214, 8.133, 8.691], [2.143, 9.734, 5.765], [0.969, 5.474, 11.484], [5.67, 8.825, 12.191], [3.74, 8.377, 9.399], [0.339, 0.388, 10.138], [5.153, 6.782, 7.776], [8.458, 3.424, 7.915], [2.461, 2.147, 13.132], [2.932, 2.97, 8.83], [4.282, 10.155, 13.918], [5.375, 6.476, 6.178], [7.604, 8.379, 17.414], [8.534, 5.994, 7.675], [4.512, 0.258, 9.517], [9.028, 3.075, 6.417], [4.448, 2.561, 15.161], [9.99, 4.916, 9.422], [8.937, 9.77, 5.929], [3.251, 9.78, 11.568], [9.098, 7.178, 5.303], [3.725, 9.862, 5.324], [1.899, 6.135, 6.823], [9.611, 1.206, 9.37], [8.52, 4.809, 8.785], [6.616, 7.761, 11.392], [2.922, 4.879, 6.584], [5.168, 9.394, 5.948], [10.449, 7.977, 7.294], [8.774, 9.545, 11.34], [0.84, 8.941, 5.061], [6.327, 7.935, 9.808], [0.719, 1.307, 11.411], [10.171, 9.463, 10.517], [0.819, 1.924, 12.882], [6.382, 10.398, 5.515], [2.355, 1.893, 7.776], [3.238, 9.828, 9.933], [4.079, 2.632, 9.916], [-0.025, 5.026, 12.702], [8.192, 1.866, 5.72], [5.217, 1.532, 10.278], [2.261, 3.598, 5.792], [1.43, 6.73, 9.121], [8.988, 4.465, 5.565], [0.988, 5.279, 9.858], [7.428, 4.894, 11.661], [3.914, 2.404, 25.21], [4.341, 7.677, 18.597], [2.625, 4.157, 25.58], [2.882, 6.449, 18.268], [1.248, 4.156, 24.111], [0.126, 9.406, 23.814], [7.906, 5.899, 23.62], [7.9, 9.401, 23.619], [6.634, 0.655, 21.909], [3.91, 9.404, 25.211], [8.934, 8.736, 14.644], [5.379, 5.905, 23.813], [5.064, 7.654, 25.632], [0.968, 8.751, 15.256], [2.652, 9.404, 23.628], [0.92, 6.769, 15.772], [6.464, 5.94, 20.164], [2.655, 2.525, 21.555], [6.057, 10.148, 16.088], [7.87, 7.653, 25.572], [6.702, 4.185, 22.044], [9.409, 9.267, 19.379], [1.247, 7.657, 24.112], [1.407, 7.615, 21.929], [2.619, 0.654, 25.582], [5.435, 7.81, 20.275], [1.627, 9.165, 19.838], [3.916, 5.904, 25.208], [1.931, 0.663, 21.974], [6.499, 4.156, 24.106], [6.881, 9.309, 19.927], [10.311, 7.657, 25.636], [5.066, 4.155, 25.633], [2.622, 7.657, 25.584], [3.708, 3.438, 17.785], [4.423, 0.763, 18.307], [9.159, 9.404, 25.203], [2.656, 5.908, 23.627], [0.128, 2.407, 23.814], [5.375, 9.407, 23.816], [6.828, 2.585, 20.015], [9.161, 2.406, 25.204], [5.812, 0.713, 20.003], [2.71, 9.302, 21.482], [5.062, 0.656, 25.635], [0.35, 7.67, 20.0], [7.869, 0.657, 25.568], [10.309, 0.655, 25.632], [2.728, 5.757, 21.492], [9.129, 0.721, 21.373], [7.872, 4.158, 25.581], [9.26, 7.662, 21.396], [6.492, 0.656, 24.103], [7.902, 2.413, 23.62], [8.185, 9.454, 21.524], [0.131, 5.907, 23.819], [10.313, 4.154, 25.634], [4.464, 9.808, 20.67], [1.245, 0.656, 24.11], [9.16, 5.903, 25.206], [1.541, 6.065, 19.852], [4.02, 4.169, 21.947], [6.495, 7.656, 24.102], [6.751, 7.74, 22.005], [5.39, 4.102, 20.487], [0.999, 7.421, 17.83], [3.918, 7.454, 21.512], [2.654, 2.402, 23.628], [8.052, 5.912, 21.473], [5.376, 2.407, 23.815], [8.183, 2.484, 21.532], [1.481, 4.1, 21.956], [0.166, 3.387, 13.017], [2.139, 1.336, 17.02], [1.904, 3.576, 15.5], [9.069, 10.359, 12.7], [9.763, 3.635, 18.294], [5.331, 7.694, 15.072], [0.421, 5.854, 14.042], [8.338, 9.757, 18.039], [0.45, 0.783, 14.031], [9.139, 6.19, 19.299], [3.863, 5.25, 19.691], [9.102, 4.221, 21.275], [5.243, 1.007, 11.835], [9.69, 5.795, 16.52], [9.461, 10.286, 16.887], [7.293, 0.629, 18.332], [7.352, 4.738, 17.661], [3.615, 4.752, 13.711], [5.831, 5.197, 13.933], [10.291, 9.48, 13.973], [1.327, 9.695, 17.44], [0.403, 8.523, 12.755], [4.811, 9.261, 15.415], [4.34, 2.212, 20.382], [1.928, 2.176, 19.561], [3.11, 1.932, 18.264], [3.487, 9.224, 16.459], [2.646, 6.085, 16.326], [8.974, 5.067, 17.939], [3.131, 3.28, 14.393]]}, "run_times": ["melt and quench of 2 cells with the learned potential PET-MAD, 64 runs (174 atoms): 2,402 to 5,936 s each on 4 vCPUs (AMD EPYC, Intel Xeon).", "r²SCAN relaxation, 128 runs (174 atoms): 200 to 1,229 s each on 16 vCPUs (AMD EPYC, Intel Xeon).", "HSE06 single point, 3 runs (174 atoms): 1,116 to 1,695 s each on 16 vCPUs (Intel Xeon)."]}